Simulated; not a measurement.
{"formula": "ZrTa5Nb4", "space_group": "P4/mmm", "property": "optical response and colour of a metal", "method": {"name": "r²SCAN", "program": "dft", "known_error": "In our tests on 21 metals, its reflectance near 633 nm missed the measured one by 4 percentage points in the median, but by 19 to 28 in copper, TiN and AuAl₂, and in an earlier test by 38 in VN."}, "notes": ["The spectrum is that of independent particles, without local fields or spin–orbit coupling. The free electrons' damping isn't calculated, but taken as 0.1 eV. The transitions between bands are smeared by 0.1 eV, and their lifetimes, which would smooth peaks and dips, are left out.", "A reflectance is a flat surface's at normal incidence, and the colour is that of its mirror reflection in daylight. They and ε are means over polarisations. The film is free-standing and has that mean ε, and the sunlight is AM1.5G. The sphere is far smaller than the wavelength, and a value for a range is a mean over photon energy. The dip is the lowest clear local minimum from 390 to 750 nm, and its place is only rough.", "The lowest plasmon is taken as the first energy at which ε₁ rises through zero with an ε₂ under 2, or under 5 if that zero is sharp. The strongest peak of energy loss can lie far higher. Over 8 eV ε₁ often grazes zero, so the plasmon can be many eV wide, and another zero could have counted. Its energy hasn't been tested against measurement."], "values": {"unscreened_plasma_energy_of_free_electrons_eV": 6.37, "least_unscreened_plasma_energy_over_polarisations_eV": 4.32, "polarisation_of_plasmon_and_onset": "across c", "lowest_plasmon_eV": 13.46, "interband_onset_eV": null, "reflectance_percent": {"450 nm": 47, "550 nm": 45, "633 nm": 56, "650 nm": 59}, "permittivity_at_633_nm": {"ε1": -5.1, "ε2": 11}, "dip_in_reflectance": {"wavelength_nm": 560, "reflectance_percent": 45}, "interband_ε2": {"0.5 eV": 119, "0.75 eV": 46, "1 eV": 22, "1.25 eV": 15, "1.5 eV": 12, "2 eV": 10, "3 eV": 17, "5 eV": 21}, "plasmonic_quality_−ε1/ε2_at_633_nm": 0.47, "colour_CIELAB": {"L*": 74, "a*": 6, "b*": -1, "C*": 6}, "sunlight_absorbed_by_an_opaque_piece_percent": 32, "daylight_through_a_10_nm_film_percent": 34, "width_of_hyperbolic_range_eV": 0.0, "absorption_of_a_small_sphere_in_water_um2_per_um3": {"400 to 700 nm": 17, "700 to 1350 nm": 3.8}, "mean_interband_ε2_from_800_to_2500_nm": 34}, "structure": {"cell": {"a": 3.316, "c": 16.859}, "sites": [["Zr", "1a", 0, 0, 0], ["Ta", "1d", 0.5, 0.5, 0.5], ["Ta", "2h", 0.5, 0.5, 0.1143], ["Ta", "2h", 0.5, 0.5, 0.3039], ["Nb", "2g", 0, 0, 0.206], ["Nb", "2g", 0, 0, 0.4027]], "relaxed_in": "r²SCAN", "starting_structure": "a calculated one from the Alexandria database"}, "ground_state": {"method": "r²SCAN", "program": "dft", "energy_above_hull_meV_per_atom": 49, "magnetic_order": "none"}, "notes_on_the_results": {"notes": ["The free electrons' plasma energy is 6.37 eV (7.2 across c and 4.3 along c). The plasmon is given for light polarised across c, where the crystal conducts best. That polarisation's ε₁ first rises through zero at 2.18 eV, but with an ε₂ of 12 that is too damped to count as a plasmon. The lowest zero that is sharp, or has little loss, is the plasmon at 13.46 eV.", "Up to 8 eV, the mean ε₂ of the transitions between bands has local peaks of 17 at 3.0 eV and 21 at 5.0 eV. For light polarised across c, the ε₂ of the transitions between bands is already over 1 at 0.3 eV, the lowest energy that is looked at, so no onset is given. A clear window, in which it stays under 1 just above the plasmon, is looked for only where the plasmon lies under 5 eV.", "Between 0.5 and 5 eV, a small sphere of it in water absorbs with its most prominent peak at 2.04 eV, where its cross-section for each volume is 20 μm² per μm³ and ε is −2.7 + 10i for the polarisation that absorbs most. By 5 eV that cross-section has risen further, to 25. The sphere's plasmon needs ε₁ near −3.5 and a small ε₂.", "From 3.43 eV to 3.56 eV, ε₁ is negative for one polarisation and positive for another. But to count as hyperbolic it has to be larger in size than ε₂ in both, and no such range is 0.05 eV wide. Within that stretch it comes nearest at 3.52 eV, where ε is −0.08 + 15i across c and 0.42 + 14i along c."]}, "run_times": {"this_property": ["r²SCAN single point with independent-particle optics (10 atoms, 324 k-points, 162-point k-mesh for the optics, 174 bands, k·p interpolation between the k-points): 3.1 min on 4 vCPUs (Intel Xeon)."]}}